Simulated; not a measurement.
{"series": "H2* → 2 H* on PtSi(011)", "what_changes": "the layer that covers the face", "about": "These values are gathered from the members' own records, and the series may have further members that aren't given here. A pair of members is compared in the methods that have both. The methods disagree on it if two put it in opposite orders, each by more than any stated margin, and it's otherwise too close to tell if one is within that margin. Signs are counted likewise. A percentage is null where the mean size is within the margin. Agreement between methods doesn't show that they're right.", "quantities": [{"quantity": "the top above the free molecule, in eV", "methods_and_checks": ["Plane-wave PAW DFT. rev-vdW-DF2 made the structures and vibrations, from starts that learned potentials proposed, and r²SCAN+rVV10, optB88-vdW and RPBE are single points on those structures. optB88-vdW is close kin to rev-vdW-DF2, so their agreement shows little. RPBE has no dispersion, so it binds large fragments too weakly, to the slab and to each other. A star marks what is adsorbed. Energies are electronic, with no zero-point energy unless they say so. PET-MAD ran with D3 dispersion. A covered cell keeps its whole layer, and no barrier to getting through that is counted. Against 15 barriers of small molecules on Ru, Rh, Ir and NiAl, derived from measurements (three are those of functionals that match molecular beams, one of them RPBE), the mean absolute error was 0.41 eV (46% of the mean size) in rev-vdW-DF2, 0.50 (55%) in r²SCAN+rVV10, 0.35 (39%) in optB88-vdW and 0.16 (18%) in RPBE. On average rev-vdW-DF2 put the 7 from the gas 0.56 eV (77%) too low, the 5 splittings on the surface 0.29 eV (31%) too low and the 3 recombinations 0.28 eV (22%) too high. In rev-vdW-DF2, 29 differences between them of over 0.2 eV (0.87 on average) were 58% off, and 86% had the right sign. So rev-vdW-DF2 missed our pass mark (0.2 eV and 25%, with differences under 50% off and 85% right in sign). RPBE met it. Trends between faces are barely tested. No measured case had a halogen, a precursor or a large ligand, or was on Mo or a silicide. That check is of clean faces. Among spectators only two values were checked, water's binding among O on Ru and CO's barrier to burning among O on Rh (with 0.44 of a layer, against the measured 0.5), and the mean absolute error was 0.18 eV (20% of the mean size) in rev-vdW-DF2, 0.33 (37%) in r²SCAN+rVV10, 0.18 (21%) in optB88-vdW and 0.27 (30%) in RPBE. These are too few for a pass."], "members": [{"member": "none", "rev-vdW-DF2": 0.37, "r²SCAN+rVV10": 0.26, "optB88-vdW": 0.43, "RPBE": 0.51}, {"member": "CH3*, 8 in the cell, or 5.1 a nm²", "note": "Its own record lists doubts.", "rev-vdW-DF2": 0.72, "r²SCAN+rVV10": 0.68, "optB88-vdW": 0.82, "RPBE": 1.06}, {"member": "H*, 8 in the cell, or 5.1 a nm²", "note": "Its own record lists doubts.", "rev-vdW-DF2": 0.66, "r²SCAN+rVV10": 0.6, "optB88-vdW": 0.77, "RPBE": 0.94}, {"member": "Cl*, 10 in the cell, or 6.3 a nm²", "note": "Its own record lists doubts.", "rev-vdW-DF2": 0.57, "r²SCAN+rVV10": 0.54, "optB88-vdW": 0.65, "RPBE": 0.87}, {"member": "F*, 18 in the cell, or 11.4 a nm²", "note": "Its own record lists doubts.", "rev-vdW-DF2": 1.33, "r²SCAN+rVV10": 1.25, "optB88-vdW": 1.47, "RPBE": 1.74}, {"member": "Pt*, 20 in the cell, or 12.7 a nm²", "note": "Its own record lists doubts.", "rev-vdW-DF2": -0.15, "r²SCAN+rVV10": -0.32, "optB88-vdW": 0.01, "RPBE": 0.12}, {"member": "Si*, 25 in the cell, or 15.8 a nm²", "note": "Its own record lists doubts.", "rev-vdW-DF2": 0.61, "r²SCAN+rVV10": 0.57, "optB88-vdW": 0.6, "RPBE": 0.8}], "agreement": {"margin": 0.05, "all methods but RPBE": {"on_each_member's_sign": {"agree": 6, "disagree": 0, "too_close_to_tell": 1}, "on_each_pair's_order": {"agree": 18, "disagree": 0, "too_close_to_tell": 3}}, "all methods": {"on_each_member's_sign": {"agree": 6, "disagree": 1}, "on_each_pair's_order": {"agree": 18, "disagree": 0, "too_close_to_tell": 3}}, "r²SCAN+rVV10 against rev-vdW-DF2": {"on_each_member's_sign": {"agree": 7, "disagree": 0}, "on_each_pair's_order": {"agree": 19, "disagree": 0, "too_close_to_tell": 2}, "mean_difference": -0.0757, "mean_absolute_difference_as_percent_of_the_mean_size": 12.0, "mean_absolute_difference_in_changes_between_members_as_percent_of_their_mean_size": 11.5}, "optB88-vdW against rev-vdW-DF2": {"on_each_member's_sign": {"agree": 6, "disagree": 0, "too_close_to_tell": 1}, "on_each_pair's_order": {"agree": 18, "disagree": 0, "too_close_to_tell": 3}, "mean_difference": 0.0914, "mean_absolute_difference_as_percent_of_the_mean_size": 15.0, "mean_absolute_difference_in_changes_between_members_as_percent_of_their_mean_size": 13.4}, "RPBE against rev-vdW-DF2": {"on_each_member's_sign": {"agree": 6, "disagree": 1}, "on_each_pair's_order": {"agree": 19, "disagree": 0, "too_close_to_tell": 2}, "mean_difference": 0.276, "mean_absolute_difference_as_percent_of_the_mean_size": 43.8, "mean_absolute_difference_in_changes_between_members_as_percent_of_their_mean_size": 21.8}}}]}